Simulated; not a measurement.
{"series": "CH3C(O)CHC(CH2)O* → CH3C(CH)O* + CH2CO*, on the clean faces of conductors", "what_changes": "the face", "about": "These values are gathered from the members' own records, and the series may have further members that aren't given here. A pair of members is compared in the methods that have both. The methods disagree on it if two put it in opposite orders, each by more than any stated margin, and it's otherwise too close to tell if one is within that margin. Signs are counted likewise. A percentage is null where the mean size is within the margin. Agreement between methods doesn't show that they're right.", "quantities": [{"quantity": "the reaction's energy, in eV", "methods_and_checks": ["Plane-wave PAW DFT. rev-vdW-DF2 made the structures and vibrations, from starts that learned potentials proposed, and r²SCAN+rVV10, optB88-vdW and RPBE are single points on those structures. optB88-vdW is close kin to rev-vdW-DF2, so their agreement shows little, and RPBE has no dispersion, so it binds large fragments too weakly. A star marks what is adsorbed. Each fragment is alone in its cell on a clean face, where a film that grows is crowded and rough. Energies are electronic, with no zero-point energy unless they say so. Against 9 binding energies of H, O and small molecules on Ru, Rh and Ir, derived from measurements, the mean absolute error was 0.33 eV (29% of the mean size) in rev-vdW-DF2, 0.49 (43%) in r²SCAN+rVV10, 0.33 (29%) in optB88-vdW and 0.29 (25%) in RPBE. In rev-vdW-DF2, all of them were too strong. RPBE's error is mostly that of NH₃ and two alkanes, which it binds too weakly or not at all. In rev-vdW-DF2, 7 differences between them of over 0.2 eV (0.61 on average) were 25% off, and 100% had the right sign. So rev-vdW-DF2 missed our pass mark (0.2 eV and 25%, with differences under 50% off and 85% right in sign). Trends between faces are barely tested. No measured case had a halogen, a precursor or a large ligand, or was on Mo or a compound."], "members": [{"member": "Cu(111)", "rev-vdW-DF2": 1.32, "r²SCAN+rVV10": 1.51, "optB88-vdW": 1.31, "RPBE": 0.72}, {"member": "MnP-type RhSi(011)", "rev-vdW-DF2": 0.45, "r²SCAN+rVV10": 0.34, "optB88-vdW": 0.6, "RPBE": 0.26}], "agreement": {"margin": 0.05, "all methods but RPBE": {"on_each_member's_sign": {"agree": 2, "disagree": 0}, "on_each_pair's_order": {"agree": 1, "disagree": 0}}, "all methods": {"on_each_member's_sign": {"agree": 2, "disagree": 0}, "on_each_pair's_order": {"agree": 1, "disagree": 0}}, "r²SCAN+rVV10 against rev-vdW-DF2": {"on_each_member's_sign": {"agree": 2, "disagree": 0}, "on_each_pair's_order": {"agree": 1, "disagree": 0}, "mean_difference": 0.04, "mean_absolute_difference_as_percent_of_the_mean_size": 16.9, "mean_absolute_difference_in_changes_between_members_as_percent_of_their_mean_size": 34.5}, "optB88-vdW against rev-vdW-DF2": {"on_each_member's_sign": {"agree": 2, "disagree": 0}, "on_each_pair's_order": {"agree": 1, "disagree": 0}, "mean_difference": 0.07, "mean_absolute_difference_as_percent_of_the_mean_size": 9.0, "mean_absolute_difference_in_changes_between_members_as_percent_of_their_mean_size": 18.4}, "RPBE against rev-vdW-DF2": {"on_each_member's_sign": {"agree": 2, "disagree": 0}, "on_each_pair's_order": {"agree": 1, "disagree": 0}, "mean_difference": -0.395, "mean_absolute_difference_as_percent_of_the_mean_size": 44.6, "mean_absolute_difference_in_changes_between_members_as_percent_of_their_mean_size": 47.1}}}, {"quantity": "the barrier, as the rise from the reactants to the highest of them, the top and the products, in eV", "methods_and_checks": ["Plane-wave PAW DFT. rev-vdW-DF2 made the structures and vibrations, from starts that learned potentials proposed, and r²SCAN+rVV10, optB88-vdW and RPBE are single points on those structures. optB88-vdW is close kin to rev-vdW-DF2, so their agreement shows little, and RPBE has no dispersion, so it binds large fragments too weakly. A star marks what is adsorbed. Each fragment is alone in its cell on a clean face, where a film that grows is crowded and rough. Energies are electronic, with no zero-point energy unless they say so. Against 15 barriers of small molecules on Ru, Rh, Ir and NiAl, derived from measurements (three are those of functionals that match molecular beams, one of them RPBE), the mean absolute error was 0.41 eV (46% of the mean size) in rev-vdW-DF2, 0.50 (55%) in r²SCAN+rVV10, 0.35 (39%) in optB88-vdW and 0.16 (18%) in RPBE. On average rev-vdW-DF2 put the 7 from the gas 0.56 eV (77%) too low, the 5 splittings on the surface 0.29 eV (31%) too low and the 3 recombinations 0.28 eV (22%) too high. In rev-vdW-DF2, 29 differences between them of over 0.2 eV (0.87 on average) were 58% off, and 86% had the right sign. So rev-vdW-DF2 missed our pass mark (0.2 eV and 25%, with differences under 50% off and 85% right in sign). RPBE met it. Trends between faces are barely tested. No measured case had a halogen, a precursor or a large ligand, or was on Mo or a silicide."], "members": [{"member": "Cu(111)", "rev-vdW-DF2": 1.32, "r²SCAN+rVV10": 1.53, "optB88-vdW": 1.31, "RPBE": 0.98}, {"member": "MnP-type RhSi(011)", "rev-vdW-DF2": 1.24, "r²SCAN+rVV10": 1.3, "optB88-vdW": 1.35, "RPBE": 1.23}], "agreement": {"margin": 0.05, "all methods but RPBE": {"on_each_member's_sign": {"agree": 2, "disagree": 0}, "on_each_pair's_order": {"agree": 0, "disagree": 0, "too_close_to_tell": 1}}, "all methods": {"on_each_member's_sign": {"agree": 2, "disagree": 0}, "on_each_pair's_order": {"agree": 0, "disagree": 1}}, "r²SCAN+rVV10 against rev-vdW-DF2": {"on_each_member's_sign": {"agree": 2, "disagree": 0}, "on_each_pair's_order": {"agree": 1, "disagree": 0}, "mean_difference": 0.135, "mean_absolute_difference_as_percent_of_the_mean_size": 10.5, "mean_absolute_difference_in_changes_between_members_as_percent_of_their_mean_size": 187.5}, "optB88-vdW against rev-vdW-DF2": {"on_each_member's_sign": {"agree": 2, "disagree": 0}, "on_each_pair's_order": {"agree": 0, "disagree": 0, "too_close_to_tell": 1}, "mean_difference": 0.05, "mean_absolute_difference_as_percent_of_the_mean_size": 4.7, "mean_absolute_difference_in_changes_between_members_as_percent_of_their_mean_size": 150.0}, "RPBE against rev-vdW-DF2": {"on_each_member's_sign": {"agree": 2, "disagree": 0}, "on_each_pair's_order": {"agree": 0, "disagree": 1}, "mean_difference": -0.175, "mean_absolute_difference_as_percent_of_the_mean_size": 13.7, "mean_absolute_difference_in_changes_between_members_as_percent_of_their_mean_size": 412.5}}}]}